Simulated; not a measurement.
{"material": "amorphous Si₈₉Al₁₁ oxynitride with 85% N", "family": "silicate glasses and oxynitrides", "design": {"base": "Si", "second": "Al", "second_percent": 11, "third": null, "third_percent": 0, "fourth": null, "fourth_percent": 0, "nitrogen": 85}, "nominal_atomic_percent": {"Al": 4.65, "N": 49.06, "O": 8.66, "Si": 37.63}, "method": "One cell of this glass, which learned potentials quenched from the melt and DFT then relaxed. One cell's values scatter about the glass's. Springs kept the hot anions from pairing. So fast a quench leaves more disorder than a real glass has, and the composition may really crystallise or unmix. VASP then calculated the cells in r²SCAN+rVV10 at one k-point, without spin. A cell counts as relaxed if no force is over 0.15 eV/Å. A learned potential proposes how the ions follow a strain or a field, and directions in which it slides are pinned. That can leave one cell's modulus a fifth too high. The moduli are Voigt's averages, an upper bound. Neighbours are counted within 1.32 times the cation's usual distance to its three nearest anions, and their means are over the cations. The mean bond length averages each kind of bond's median. The formation energy is from the elements' crystals and molecules, whose runs had their own cutoff and k-meshes, with no correction. The electrons' responses are plain r²SCAN's. The spectrum is of independent electrons on a finer mesh, with the empty bands raised by HSE06's shift. Tauc's line is fitted where α is 30,000 to 200,000 per cm, and no gap is given where it ends well below the cells' lowest transitions. The index is at 633 nm, from ε∞ in a finite field, with that spectrum's dispersion.", "check_against_measurements": {"summary": "Against measurements on dense films and bulk glasses of oxides and oxynitrides, this method's mean error, and its root-mean-square error in a change, were: density 1% low and 5% (45 cases); Young's modulus 18% low and 21% (29 cases); index 1% high and 3% (34 cases); dielectric constant κ 3% low and 37% (76 cases); Tauc gap 13% low and 23% (31 cases, and 1 with no value). Over amorphous materials of all sorts, they were 1% high and 2% for 50 bond lengths, and 1% high and 13% for 53 coordination numbers. No formation energy or thermal conductivity was compared.", "properties": {"density": {"bar": "met", "least_change_taken_as_resolved": "12%"}, "Young's modulus": {"bar": "missed, with an error in a change of 21% (23% among films), against a bar of 11% and 64% for predicting no change", "least_change_taken_as_resolved": "26%"}, "refractive index": {"bar": "missed, with an error in a change of 4.1% among films, against a bar of 3.5% and 19% for predicting no change", "least_change_taken_as_resolved": "7%"}, "dielectric constant κ": {"bar": "missed, with an error in a change of 37% (45% among films), against a bar of 15% and 90% for predicting no change", "least_change_taken_as_resolved": "45%"}, "Tauc gap": {"bar": "missed, with an error in a change of 23%, against a bar of 9% and 39% for predicting no change", "least_change_taken_as_resolved": "26%"}, "mean bond length": {"bar": "missed, with an error in a change of 2.7% among films, against a bar of 2% and 22% for predicting no change", "least_change_taken_as_resolved": "4%"}, "mean coordination number": {"bar": "missed, with an error in a change of 13% (15% among films), against a bar of 10% and 69% for predicting no change", "least_change_taken_as_resolved": "17%"}}}, "atoms_in_the_cell": {"Al": 5, "N": 51, "O": 9, "Si": 39}, "density_g_per_cm3": 2.898, "youngs_modulus_gpa": 213.889, "mean_coordination": 4.045, "mean_bond_length_angstrom": 1.748, "formation_energy_ev_per_atom": -1.342, "static_dielectric_constant": 7.306, "refractive_index": 1.942, "tauc_gap_ev": 4.534, "bulk_modulus_gpa": 143.133, "shear_modulus_gpa": 85.491, "electronic_dielectric_constant": 3.674, "hse06_gap_between_levels_at_gamma_ev": 4.423, "failures": [], "structure_from_the_learned_potential": {"cubic_cell_side_angstrom": 10.641, "positions_angstrom": {"Al": [[6.186, 9.871, 7.452], [0.248, 10.455, 0.319], [10.417, 5.898, 0.924], [7.855, 3.017, 6.962], [9.262, 0.018, 3.193]], "N": [[0.675, 1.43, 1.245], [8.391, 1.627, 2.613], [9.858, 5.803, 9.791], [3.962, 1.465, 5.996], [6.283, 6.262, 6.267], [1.967, 4.898, 8.674], [10.427, 8.264, 10.524], [2.303, 3.822, 5.996], [1.361, 2.859, 3.535], [0.788, 1.867, 6.158], [8.582, 0.814, 5.066], [10.498, 8.015, 4.243], [8.233, 7.12, 8.421], [6.935, 9.586, 9.19], [5.675, 0.921, 8.304], [5.85, 1.426, 3.576], [9.009, 1.682, 7.559], [6.363, 5.499, 1.345], [8.901, 4.59, 7.307], [0.75, 6.052, 6.267], [10.238, 4.195, 4.707], [9.206, 6.992, 2.148], [1.465, 5.786, 3.563], [9.212, 10.152, 1.286], [9.005, 1.98, 10.551], [7.089, 7.026, 3.462], [5.444, 4.912, 4.153], [8.285, 9.239, 3.833], [1.869, 9.549, 0.737], [4.735, 8.644, 7.566], [7.479, 3.304, 5.107], [2.826, 7.593, 9.561], [4.285, 9.982, 10.026], [4.623, 7.564, 4.961], [4.387, 4.96, 9.973], [0.39, 2.822, 9.496], [10.633, 0.086, 9.126], [2.063, 8.414, 5.1], [3.67, 5.163, 1.983], [7.525, 8.885, 6.523], [7.615, 7.86, 0.536], [5.847, 3.381, 7.062], [3.554, 6.151, 7.296], [0.005, 10.053, 6.361], [5.027, 3.178, 1.569], [10.488, 4.18, 1.588], [6.429, 0.813, 0.689], [1.492, 6.585, 1.031], [8.791, 6.594, 5.461], [0.494, 0.039, 3.682], [3.079, 2.341, 8.193]], "O": [[3.958, 10.097, 4.074], [7.24, 4.719, 9.519], [5.835, 6.947, 9.564], [3.894, 0.728, 1.703], [6.101, 10.57, 5.626], [0.216, 8.089, 8.035], [2.584, 3.18, 0.12], [2.258, 9.75, 8.061], [3.27, 7.799, 2.729]], "Si": [[3.48, 8.538, 4.198], [4.688, 7.219, 6.648], [5.879, 0.123, 9.801], [8.152, 1.01, 1.034], [3.793, 4.049, 0.679], [5.371, 1.541, 1.896], [2.494, 2.172, 6.591], [4.851, 0.636, 4.785], [2.003, 3.271, 9.208], [9.135, 8.457, 1.05], [0.622, 9.692, 7.925], [9.902, 0.974, 6.273], [1.061, 6.962, 4.812], [5.905, 6.559, 4.516], [0.931, 3.229, 5.175], [0.626, 9.409, 4.859], [0.483, 4.359, 3.165], [8.839, 7.582, 3.927], [6.136, 4.242, 5.611], [2.108, 5.218, 6.961], [9.791, 5.313, 5.979], [3.321, 10.302, 0.67], [2.531, 6.359, 2.33], [9.924, 7.377, 9.125], [4.769, 2.1, 7.52], [3.537, 8.971, 8.726], [7.43, 6.73, 1.848], [5.981, 5.469, 10.267], [1.61, 7.964, 0.117], [9.851, 1.612, 9.04], [7.55, 1.967, 4.062], [7.672, 9.92, 5.219], [3.271, 5.965, 9.02], [0.974, 1.393, 2.857], [7.774, 7.239, 6.656], [7.069, 8.005, 9.588], [5.245, 4.659, 2.471], [10.493, 2.783, 0.53], [8.576, 5.317, 8.798]]}}, "structure_relaxed_by_dft": {"cubic_cell_side_angstrom": 10.617, "positions_angstrom": {"Al": [[6.176, 9.859, 7.433], [0.23, 10.423, 0.311], [10.392, 5.875, 0.929], [7.831, 3.017, 6.956], [9.234, 0.03, 3.195]], "N": [[0.677, 1.417, 1.234], [8.373, 1.634, 2.611], [9.837, 5.791, 9.78], [3.961, 1.465, 5.996], [6.262, 6.254, 6.253], [1.963, 4.891, 8.652], [10.398, 8.26, 10.502], [2.289, 3.808, 5.996], [1.378, 2.846, 3.527], [0.784, 1.846, 6.138], [8.567, 0.809, 5.044], [10.473, 7.99, 4.22], [8.214, 7.1, 8.4], [6.926, 9.564, 9.165], [5.673, 0.925, 8.294], [5.84, 1.429, 3.575], [8.969, 1.673, 7.533], [6.355, 5.473, 1.337], [8.893, 4.577, 7.292], [0.748, 6.04, 6.243], [10.214, 4.177, 4.691], [9.188, 6.958, 2.136], [1.47, 5.773, 3.547], [9.186, 10.128, 1.29], [8.984, 1.963, 10.527], [7.08, 7.0, 3.45], [5.423, 4.896, 4.15], [8.259, 9.216, 3.816], [1.853, 9.537, 0.735], [4.729, 8.638, 7.546], [7.458, 3.299, 5.104], [2.834, 7.583, 9.543], [4.271, 9.966, 10.002], [4.628, 7.57, 4.942], [4.375, 4.932, 9.939], [0.38, 2.811, 9.464], [10.581, 0.072, 9.098], [2.065, 8.4, 5.076], [3.667, 5.16, 1.972], [7.512, 8.868, 6.508], [7.586, 7.845, 0.54], [5.829, 3.384, 7.062], [3.546, 6.15, 7.271], [10.609, 10.017, 6.34], [5.01, 3.164, 1.566], [10.466, 4.161, 1.586], [6.415, 0.792, 0.706], [1.478, 6.576, 1.024], [8.769, 6.579, 5.442], [0.489, 0.039, 3.668], [3.066, 2.323, 8.19]], "O": [[3.95, 10.091, 4.062], [7.229, 4.698, 9.491], [5.823, 6.922, 9.537], [3.883, 0.737, 1.704], [6.092, 10.557, 5.624], [0.231, 8.059, 8.024], [2.556, 3.181, 0.134], [2.249, 9.739, 8.038], [3.275, 7.791, 2.708]], "Si": [[3.48, 8.529, 4.177], [4.679, 7.22, 6.628], [5.87, 0.119, 9.784], [8.132, 1.006, 1.041], [3.779, 4.036, 0.68], [5.361, 1.535, 1.899], [2.486, 2.159, 6.588], [4.844, 0.647, 4.78], [1.992, 3.267, 9.192], [9.107, 8.435, 1.049], [0.612, 9.668, 7.9], [9.874, 0.963, 6.256], [1.066, 6.944, 4.791], [5.893, 6.546, 4.505], [0.927, 3.211, 5.161], [0.622, 9.384, 4.839], [0.498, 4.341, 3.157], [8.814, 7.561, 3.913], [6.107, 4.226, 5.6], [2.103, 5.214, 6.942], [9.768, 5.3, 5.961], [3.305, 10.29, 0.669], [2.527, 6.352, 2.313], [9.907, 7.359, 9.11], [4.761, 2.104, 7.521], [3.529, 8.961, 8.702], [7.412, 6.703, 1.838], [5.967, 5.442, 10.239], [1.61, 7.951, 0.112], [9.818, 1.605, 9.011], [7.535, 1.97, 4.06], [7.656, 9.897, 5.205], [3.268, 5.955, 8.999], [0.988, 1.385, 2.841], [7.755, 7.224, 6.638], [7.054, 7.985, 9.567], [5.235, 4.644, 2.465], [10.47, 2.768, 0.527], [8.567, 5.301, 8.779]]}}, "run_times": ["melt and quench on the learned potential PET-MAD-S 1.6 (with VASP's single points, to correct its pressure), 6 runs (99 to 104 atoms): 5,078 to 7,596 s each on 4 vCPUs (AMD EPYC, Intel Xeon).", "r²SCAN+rVV10 relaxation in VASP, 6 runs (99 to 104 atoms): 167 to 816 s each on 16 vCPUs (AMD EPYC, Intel Xeon).", "r²SCAN response to a field in VASP, 4 runs (99 to 104 atoms): 410 to 792 s each on 16 vCPUs (AMD EPYC, Intel Xeon).", "r²SCAN+rVV10 force constants in VASP, 4 runs (99 to 104 atoms): 323 to 554 s each on 16 vCPUs (AMD EPYC, Intel Xeon).", "r²SCAN+rVV10 elastic constants in VASP, 6 runs (99 to 104 atoms): 454 to 720 s each on 16 vCPUs (AMD EPYC, Intel Xeon).", "HSE06 levels in VASP, 4 runs (99 to 104 atoms): 74 to 134 s each on 16 vCPUs (AMD EPYC, Intel Xeon).", "r²SCAN optical spectrum in VASP, 4 runs (99 to 104 atoms): 276 to 479 s each on 16 vCPUs (AMD EPYC, Intel Xeon)."]}